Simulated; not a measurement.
{"property": "migration barrier of a dopant or an impurity", "host": "In2O3", "host_structure": "bixbyite", "guest": "Br", "defect": "interstitial Br", "charge": 1, "unpaired_electrons": 0, "choice_of_charge": "A rough first look in r²SCAN tried the charges +1 and −1. This one was taken as the lowest of those over part of the gap. It needn't be the stable one at a given Fermi level.", "definition": "The highest point of the lowest path that was found on which the guest can travel without end in at least one direction, counted from the defect's lowest form (a form is a relaxed local minimum), at a fixed charge and spin. As for diffusion in equilibrium, the path needn't pass through that form, though a guest that starts there has to get out of it first. The guest may take a host atom's site while that atom stays beside it (within 3.3 Å for the lowest form, unless the path has a lower one, and about 4.7 Å on the way, or 0.3 Å more in the larger cell). It leaves out the energy to form the defect, and any trapping at others.", "method": "Plane-wave PAW DFT in our DFT code, on the host's r²SCAN lattice, with the supercell fixed and all atoms free. Forms were relaxed from many starts and joined by climbing-image elastic bands, in r²SCAN at 420 eV, in 80 sites with one mean-value k-point. The search then went on from its low forms and hops in 320 sites with one mean-value k-point. In all it took 117 relaxations and 71 bands in r²SCAN. r²SCAN's barrier is from single points on the deciding structures, at 520 eV with 2×2×2 k-points. HSE06's adds to each of those the change from r²SCAN to HSE06 in the 80-site cell, where both relaxed the forms and the bands. HSE06 had no search of its own. The barrier has no spin polarisation. Single points at 420 eV, with the searches' k-points, then tested the lowest form and the highest saddle against r²SCAN's triplet and, if that lay under 2.5 eV above, against a start with opposite spins. Warnings about magnetism can come from those. A charged cell has a uniform background, and no correction, which would nearly cancel in a barrier. There is no zero-point, thermal, spin–orbit or added dispersion term.", "known_errors": "Against measured barriers of interstitials, r²SCAN missed 13 in covalent semiconductors, mostly silicon, by 0.11 eV on average (at worst 0.75 too low); 5 of H, Li and He in TiO₂, SnO₂ and In₂O₃ by 0.42 eV on average (at worst 1.15 too low); and 10 loosely measured ones, most in nitrides, by 0.43 eV on average (at worst 1.15 too low). HSE06 did about as well. None was of a halogen or in HfO₂, ZrO₂ or Al₂O₃, and a measured barrier can include trapping or be along a harder direction. The search can miss a lower form or path. A second one, with other random starts and twice the effort, moved 3 of 97 barriers by over 0.1 eV. VASP, on the same structures, came within 0.02 eV of 18 r²SCAN barriers of closed-shell defects in hosts with a gap, on average, and 0.11 at worst.", "migration_barrier_eV": {"r2SCAN": 1.11, "HSE06": 1.2}, "r2SCAN_barrier_is_for_travel": "in all three dimensions", "directions": {"about": "These are r²SCAN's as relaxed, and those by extent count from form A. Directions and planes are in the conventional cell, and stand for their equivalents, which together may span more dimensions than one path does. All but the lowest had a lighter search, and so are upper bounds.", "r2SCAN_barriers_by_extent_of_travel_eV": {"in all three dimensions": 1.11}, "if_it_never_rests_on_a_host_site": {"r2SCAN_barrier_eV": 1.02, "from_a_form_whose_r2SCAN_energy_is_eV": 0.09, "which_is": "Br between the sites. Nearest to the guest are 2 O at 2.00 to 2.05 Å."}}, "path": {"about": "Structures and energies here are r²SCAN's as relaxed, before the final single points, and energies count from form A. A letter stands for all of a form's copies by symmetry, and a hop may be taken either way. Up to five of the lowest forms are listed, with those on the path. Other atoms than those named may lie well off their sites.", "forms": {"A": {"r2SCAN_energy_eV": 0.0, "is": "Br on a site of O, with a displaced O atom 2.9 Å from it. Nearest to the guest are 4 In at 2.48 to 2.75 Å and 4 O at 2.80 to 3.06 Å."}, "B": {"r2SCAN_energy_eV": 0.09, "is": "Br between the sites. Nearest to the guest are 2 O at 2.00 to 2.05 Å."}, "C": {"r2SCAN_energy_eV": 0.1, "is": "Br between the sites. Nearest to the guest are 2 O at 1.92 Å."}, "D": {"r2SCAN_energy_eV": 0.26, "is": "Br 0.4 Å from a site of O, with a displaced O atom 2.7 Å from it. Nearest to the guest are 4 In at 2.53 to 2.69 Å and 7 O at 2.67 to 3.13 Å."}, "E": {"r2SCAN_energy_eV": 0.28, "is": "Br 0.4 Å from a site of O, with a displaced O atom 2.9 Å from it. Nearest to the guest are 4 In at 2.52 to 2.74 Å and 6 O at 2.76 to 3.11 Å."}, "F": {"r2SCAN_energy_eV": 0.56, "is": "Br between the sites. Nearest to the guest are 1 O at 1.85 Å and 1 O at 2.31 Å."}}, "hops": [{"hop": 1, "between": ["B", "F"], "largest_moves": "Br by 1.3 Å", "r2SCAN_energies_along_it_eV": [0.09, 0.23, 0.89, 0.66, 0.56]}, {"hop": 2, "between": ["C", "F"], "largest_moves": "Br by 1.1 Å and O by 1.0 Å", "r2SCAN_energies_along_it_eV": [0.1, 0.52, 1.11, 0.77, 0.56], "is_the_highest": true}, {"hop": 3, "between": ["B", "B"], "largest_moves": "Br by 1.3 Å", "r2SCAN_energies_along_it_eV": [0.09, 0.11, 0.38, 0.6, 0.38, 0.13, 0.09]}], "a_sequence_of_hops_that_repeats": [1, 2, 2, 1, 3], "at_the_highest_saddle": "Nearest to the guest are 1 O at 1.79 Å.", "r2SCAN_top_of_the_lowest_path_found_that_passes_through_A_as_relaxed_eV": 1.73}, "r2SCAN_as_relaxed_by_sites_in_the_supercell_eV": {"80": 1.12, "320": 1.11, "80, for the larger cell's form and saddle": 1.11}, "structures": {"about": "The cells are the host's r²SCAN ones. The atoms are those within 4.5 Å of the guest, in Å from it, as r²SCAN relaxed them. The saddle needn't lie beside the lowest form.", "space_group": "Ia-3 (206)", "conventional_cell_ang": [[10.157, 0.0, 0.0], [0.0, 10.157, 0.0], [0.0, 0.0, 10.157]], "supercell_ang": [[-10.157, 10.157, 10.157], [10.157, -10.157, 10.157], [10.157, 10.157, -10.157]], "lowest_form": ["Br 0.00 0.00 0.00", "In -1.00 -1.96 -1.16", "In -0.81 1.57 1.88", "In 2.03 1.56 -0.65", "In 1.64 -1.09 1.92", "O -1.82 -0.18 -2.11", "O 1.60 -2.38 0.24", "O 0.62 2.76 0.70", "O 2.98 0.03 0.70", "O 0.63 0.43 3.02", "O 0.68 2.30 -2.09", "O 0.36 -3.19 0.10", "O -2.20 2.31 0.36", "O -2.18 -2.42 0.64", "O -2.12 -0.07 2.62", "O 0.55 -2.47 -2.57", "O 2.91 0.33 -2.10", "In -0.78 3.51 -0.88", "In -0.78 1.26 -3.44", "In -3.30 1.27 -1.23", "O 0.23 -2.38 3.01", "O -2.10 2.66 -2.43", "In -3.66 -1.24 1.63", "In 2.11 -1.26 -3.46", "In -0.88 -3.79 1.74", "In -0.80 -0.88 4.19", "O 3.46 2.75 0.28", "O 0.56 -0.14 -4.39", "O -4.42 0.32 0.29", "O -2.37 -3.02 -2.25", "In 4.29 -0.91 -0.89"], "highest_saddle": ["Br 0.00 0.00 0.00", "O 1.72 -0.01 0.49", "O -1.54 -1.78 0.21", "In -0.23 -0.73 2.37", "In 0.08 2.22 -1.41", "O -1.39 0.84 -2.17", "O 1.44 0.79 -2.47", "In 2.68 -0.62 -1.29", "O 1.12 -2.01 -2.08", "In -2.83 -0.73 -1.19", "O -1.80 0.69 2.67", "O 1.40 3.00 0.23", "O 1.07 0.82 3.05", "In 2.55 1.66 1.44", "O -1.37 3.08 -0.17", "In -0.12 -0.62 -3.32", "In -0.49 -3.17 -1.11", "O 1.44 -2.03 2.63", "O -1.68 -1.96 -2.57", "O -3.64 0.68 0.29", "In -2.69 2.22 1.42", "O 3.91 0.82 -0.18", "O 3.48 -2.02 0.28", "O -1.44 -2.20 3.14", "In -2.79 -2.91 1.42", "O 1.06 -4.27 -0.14", "In 2.42 -3.51 1.41", "In -0.50 1.94 4.01", "O -1.26 3.44 2.60"]}, "warnings_in_any_run_including_those_set_aside": {"cutoff_below_recommended": "The cutoff of 420 eV is below the recommended 500 eV.", "neb_end_point": "The last end point is at least 0.103 eV higher than another geometry on the same side of the energy maximum, so the barrier from this end point is underestimated.", "lost_moment": "An atom or the cell lost its initial magnetic moment."}, "run_times": ["a first look at one charge, with several r²SCAN relaxations side by side, in our DFT code (81 atoms): 127 s on 16 vCPUs (AMD EPYC).", "a stretch of the search, which is many r²SCAN relaxations and elastic bands, in our DFT code, 2 runs (81 atoms): 1,428 to 2,693 s each on 16 vCPUs (AMD EPYC).", "r²SCAN single point, in our DFT code, 2 runs (81 atoms): 18 to 22 s each on 16 vCPUs (AMD EPYC).", "a stretch of the search, which is many r²SCAN relaxations and elastic bands, in our DFT code, 4 runs (321 atoms): 846 to 6,548 s each on 32 vCPUs (AMD EPYC).", "r²SCAN single point, at the higher cutoff and on the finer mesh, in our DFT code, 4 runs (321 atoms): 560 to 674 s each on 16 vCPUs (AMD EPYC).", "relaxations in r²SCAN and then in HSE06, in our DFT code, 2 runs (81 atoms): 94 to 104 s each on 16 vCPUs (AMD EPYC).", "elastic bands in r²SCAN and then in HSE06, with their ends' relaxations, in our DFT code, 2 runs (81 atoms): 294 to 458 s each on 16 vCPUs (AMD EPYC).", "HSE06 single point, in our DFT code (81 atoms): 56 s on 16 vCPUs (AMD EPYC).", "r²SCAN single points that test a closed shell against spin-polarised states, in our DFT code (321 atoms): 756 s on 32 vCPUs (AMD EPYC).", "r²SCAN and HSE06 single points that test a closed shell against spin-polarised states, in our DFT code, 2 runs (81 atoms): 179 to 181 s each on 16 vCPUs (AMD EPYC)."]}